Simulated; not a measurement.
{"formula": "Ti5VZn2", "space_group": "I4/mmm", "property": "orbital make-up of the electronic states", "method": {"name": "r²SCAN, with Löwdin's projections of the states", "program": "our DFT code", "known_error": "In our tests on 61 crystals, our DFT code and VASP agreed within 0.05 eV on a centre and 1 point on a share nine times in ten, but another choice of orbitals often changes a share by 10 to 60% of itself, and typically moves a centre by 0.1 eV, or by 0.3 for an early metal's d and 0.7 for a metal's p."}, "notes": ["Our DFT code projects the states on free atoms' orbitals, made orthogonal by Löwdin's method, and our own script averages over energy, so counts and shares are approximate.", "A shell's centre is the mean energy of the middle 80% of its filled states, over all its element's atoms, and its marks are the means around their 10% and 90% points. Its count includes its share of the bonds, so a formally empty shell has one too.", "In our tests against measurement (in arXiv:1505.05245 and arXiv:2007.11150), r²SCAN put the d states of Zn and Cd 1.6 to 3.2 eV too high.", "Energies are from the Fermi level, and states are counted down to −17 eV. A shell may have gaps between its marks, so its centre is a mean and needn't be a level. Weight in a distant band can pull a mark far out, and the centre too.", "Densities of states are of both spins, and are converged to about 5%, except beside narrow peaks and in dips. Those at the Fermi level are averaged over about 0.1 eV, so beside a steep edge they take in its tail.", "The rest of the states lies in shells that aren't named, such as most elements' outer s, or in no orbital, as between the atoms. Most metals' empty p shells aren't projected on, so their neighbours' counts and shares take in part of that weight.", "The remaining notes are on the crystal's structure and ground state.", "r²SCAN can give a metal moments that are too large, or that the real one lacks, and can choose the wrong order."], "values": {"filled_shells": {"Ti 3d": {"electrons_per_atom": 3.0, "centre_eV": -1.34, "lower_mark_eV": -3.0, "upper_mark_eV": -0.3}, "V 3d": {"electrons_per_atom": 3.9, "centre_eV": -1.42, "lower_mark_eV": -2.3, "upper_mark_eV": -0.5}, "Zn 3d": {"electrons_per_atom": 9.9, "centre_eV": -7.28, "lower_mark_eV": -7.6, "upper_mark_eV": -7.0}}, "states_at_the_fermi_level_per_eV_per_atom": 0.75, "mean_states_per_eV_per_atom_in_ranges_from_the_fermi_level": {"−1.5 to 0 eV": 1.1, "−0.3 to 0 eV": 0.85, "0 to 0.3 eV": 0.81, "0 to 1.5 eV": 0.95}, "shares_at_the_fermi_level_percent": {"Ti 3d": 73, "V 3d": 9, "the rest": 18}, "states_at_the_fermi_level_per_eV_per_atom_of_its_element": {"Ti 3d": 0.88, "V 3d": 0.51, "Zn 3d": 0.012}}, "structure": {"cell": {"a": 3.875, "c": 17.158}, "sites": [["Ti", "2a", 0, 0, 0], ["Ti", "8g", 0, 0.5, 0.1312], ["V", "2b", 0, 0, 0.5], ["Zn", "4e", 0, 0, 0.2498]], "relaxed_in": "r²SCAN", "starting_structure": "a calculated one from the Alexandria database"}, "ground_state": {"method": "r²SCAN", "program": "our DFT code", "energy_above_hull_meV_per_atom": 45, "magnetic_order": "ferrimagnetic"}, "notes_on_the_results": {"notes": ["Within 1.5 eV of the Fermi level the density of states, per eV and atom and averaged over about 0.1 eV, is highest (1.47) at +1.00 eV. Within 1.5 eV of the Fermi level it is lowest (0.70) at +0.50 eV."]}, "run_times": {"this_property": ["Our DFT code, r²SCAN single point with density of states (8 atoms, 9×9×9 k-mesh, 17×17×17 k-mesh for the density of states, spin-polarised): 52 s on 16 vCPUs (AMD EPYC)."]}}